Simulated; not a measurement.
{"material": "amorphous Zr₇₀Si₃₀ oxide", "family": "amorphous high-κ oxides", "design": {"base": "Zr", "second": "Si", "second_percent": 30, "third": null, "third_percent": 0, "fourth": null, "fourth_percent": 0, "nitrogen": 0}, "nominal_atomic_percent": {"O": 66.67, "Si": 10.0, "Zr": 23.33}, "method": "The learned potential PET-MAD-S 1.6 cooled 6 melts of about 100 atoms (starting temperature 3900 to 4300 K) at 85 to 94 K/ps, with its pressure corrected to DFT's, to 45% of their starting temperature, and then to 300 K in a few ps. r²SCAN+rVV10 then relaxed each glass's atoms and volume at 0 K. Springs kept the hot anions from pairing. So fast a quench leaves more disorder than a real glass has, and the composition may really crystallise or unmix. VASP then calculated the cells in r²SCAN+rVV10 at one k-point, without spin. A cell counts as relaxed if no force is over 0.15 eV/Å. A learned potential proposes how the ions follow a strain or a field, and directions in which it slides are pinned. That can leave one cell's modulus a fifth too high. The moduli are Voigt's averages, an upper bound. Neighbours are counted within 1.32 times the cation's usual distance to its three nearest anions, and their means are over the cations. The mean bond length averages each kind of bond's median. The formation energy is from the elements' crystals and molecules, whose runs had their own cutoff and k-meshes, with no correction. The electrons' responses are plain r²SCAN's. The spectrum is of independent electrons on a finer mesh, with the empty bands raised by HSE06's shift. Tauc's line is fitted where α is 30,000 to 200,000 per cm, and no gap is given where it ends well below the cells' lowest transitions. The index is at 633 nm, from ε∞ in a finite field, with that spectrum's dispersion.", "check_against_measurements": {"summary": "Against measurements on dense films and bulk glasses of oxides and oxynitrides, this method's mean error, and its root-mean-square error in a change, were: density 1% low and 5% (45 cases); Young's modulus 18% low and 21% (29 cases); index 1% high and 3% (34 cases); dielectric constant κ 3% low and 37% (76 cases); Tauc gap 13% low and 23% (31 cases, and 1 with no value). Over amorphous materials of all sorts, they were 1% high and 2% for 50 bond lengths, and 1% high and 13% for 53 coordination numbers. No formation energy or thermal conductivity was compared.", "properties": {"density": {"bar": "met", "least_change_taken_as_resolved": "12%"}, "Young's modulus": {"bar": "missed, with an error in a change of 21% (23% among films), against a bar of 11% and 64% for predicting no change", "least_change_taken_as_resolved": "26%"}, "refractive index": {"bar": "missed, with an error in a change of 4.1% among films, against a bar of 3.5% and 19% for predicting no change", "least_change_taken_as_resolved": "7%"}, "dielectric constant κ": {"bar": "missed, with an error in a change of 37% (45% among films), against a bar of 15% and 90% for predicting no change", "least_change_taken_as_resolved": "57%"}, "Tauc gap": {"bar": "missed, with an error in a change of 23%, against a bar of 9% and 39% for predicting no change", "least_change_taken_as_resolved": "26%"}, "mean bond length": {"bar": "missed, with an error in a change of 2.7% among films, against a bar of 2% and 22% for predicting no change", "least_change_taken_as_resolved": "4%"}, "mean coordination number": {"bar": "missed, with an error in a change of 13% (15% among films), against a bar of 10% and 69% for predicting no change", "least_change_taken_as_resolved": "17%"}}}, "known_limit": "In the comparison with measurements, five of nine films with much La or Zr had a calculated κ of 1.6 to 1.8 times the measured one, though two of LaLuO₃ had a third too little. So a rise in κ that comes from adding either may not be real.", "density_g_per_cm3": {"mean": 4.505, "standard_error": 0.055, "cells": 6}, "youngs_modulus_gpa": {"mean": 107.124, "standard_error": 5.428, "cells": 6}, "refractive_index": {"mean": 1.976, "standard_error": 0.011, "cells": 4}, "static_dielectric_constant": {"mean": 15.787, "standard_error": 0.458, "cells": 4}, "tauc_gap_ev": {"mean": 5.315, "standard_error": 0.053, "cells": 4}, "mean_coordination": {"mean": 5.675, "standard_error": 0.063, "cells": 6}, "mean_bond_length_angstrom": {"mean": 2.024, "standard_error": 0.005, "cells": 6}, "formation_energy_ev_per_atom": {"mean": -3.416, "standard_error": 0.005, "cells": 6}, "reuss_lower_bound_on_youngs_modulus_gpa": 93.864, "neighbours": {"O": {"Si": {"number": 0.608, "median_distance_angstrom": 1.632}, "Zr": {"number": 2.23, "median_distance_angstrom": 2.131}}, "Si": {"O": {"number": 4.05, "median_distance_angstrom": 1.632}}, "Zr": {"O": {"number": 6.371, "median_distance_angstrom": 2.131}}}, "spectrum": {"note": "Near and below the gap it includes the defect states that so fast a quench leaves.", "photon_energy_ev": [4.3, 4.8, 5.3, 5.8, 6.3, 6.8, 7.3, 7.8, 8.3], "epsilon_2": [0.0, 0.0, 0.018, 0.363, 1.336, 2.717, 3.722, 4.217, 4.364]}, "notes_on_the_results": {"remarks": ["HSE06's highest filled and lowest empty levels at Γ, which may be a defect's, lie 5.33, 5.29, 5.05, 5.25 eV apart in the cells. It puts the six levels on each side of the gap 1.17 eV further apart, on average, than r²SCAN does.", "Tauc's line is fitted to the cells' mean r²SCAN spectrum of independent electrons, raised by that much, where α is 30,000 to 200,000 cm⁻¹. α first reaches 10,000 cm⁻¹ at 5.50 eV and 100,000 cm⁻¹ at 6.10 eV.", "The cells' own indices are 1.995, 1.995, 1.959, 1.956, and those cells' mean density is 4.476 g/cm³."]}, "run_times": ["melt and quench on the learned potential PET-MAD-S 1.6 (with VASP's single points, to correct its pressure), 6 runs (99 to 102 atoms): 3,998 to 4,612 s each on 4 vCPUs (AMD EPYC).", "r²SCAN+rVV10 relaxation in VASP, 6 runs (99 to 102 atoms): 288 to 1,504 s each on 16 vCPUs (AMD EPYC, Intel Xeon).", "r²SCAN response to a field in VASP, 4 runs (99 to 102 atoms): 1,704 to 2,581 s each on 16 vCPUs (AMD EPYC).", "r²SCAN+rVV10 force constants in VASP, 4 runs (99 to 102 atoms): 571 to 678 s each on 16 vCPUs (AMD EPYC).", "r²SCAN+rVV10 elastic constants in VASP, 6 runs (99 to 102 atoms): 639 to 1,231 s each on 16 vCPUs (AMD EPYC, Intel Xeon).", "HSE06 levels in VASP, 4 runs (99 to 102 atoms): 125 to 313 s each on 16 vCPUs (AMD EPYC, Intel Xeon).", "r²SCAN optical spectrum in VASP, 4 runs (99 to 102 atoms): 603 to 833 s each on 16 vCPUs (AMD EPYC)."]}